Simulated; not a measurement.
{"formula": "Cu2Ga2TeSe3", "space_group": "C2", "property": "Raman spectrum", "method": {"name": "harmonic modes at Γ, from force constants, Born charges and Raman tensors by perturbation theory in r²SCAN, with Placzek's formula for a powder's areas at 532 nm and 300 K, off resonance", "program": "The DFT code, with our own scripts for the modes, their symmetries and their areas", "known_error": "In our tests on 40 insulators, half of 110 measured Raman lines were met within 1.4%, and nine in ten within 7%."}, "notes": ["Strongest means of largest area. Widths aren't calculated, and a narrow line may stand taller.", "Stability away from Γ wasn't calculated.", "The values leave out spin–orbit coupling.", "The remaining notes are on the crystal's structure and ground state.", "r²SCAN puts Cu's and Ag's filled d levels too high, so such a compound's gap is typically 0.6 to 1.1 eV too narrow, and can close."], "caution": "Some of these results are doubtful; see the notes after them.", "structure": {"cell": {"a": 12.649, "b": 5.708, "c": 5.725, "beta": 116.44}, "sites": [["Cu", "4c", 0.1316, 0, 0.8687], ["Ga", "4c", 0.1282, 0.5234, 0.3879], ["Te", "2a", 0, 0.2505, 0], ["Se", "2b", 0, 0.77, 0.5], ["Se", "4c", 0.2498, 0.2641, 0.7513]], "relaxed_in": "r²SCAN", "starting_structure": "a calculated one from the Open Quantum Materials Database"}, "values": {"lines_allowed_by_symmetry": 21, "strongest_line_cm-1": null, "strongest_line_percent_of_area": null, "strongest_line_efficiency_1e-9_per_cm_per_sr": null, "total_efficiency_1e-9_per_cm_per_sr": null, "lines": [{"frequency_cm-1": 63, "symmetry": "B", "area_percent_of_strongest": null, "kinetic_energy_and_motion": "Cu 48%, Se 25%, Te 17%"}, {"frequency_cm-1": 93, "symmetry": "A", "area_percent_of_strongest": null, "kinetic_energy_and_motion": "Ga 40%, Se 36%, Cu 23%"}, {"frequency_cm-1": 166, "symmetry": "B", "area_percent_of_strongest": null, "kinetic_energy_and_motion": "Te 42%, Se 40%, Cu 17%"}, {"frequency_cm-1": 166, "symmetry": "A", "area_percent_of_strongest": null, "kinetic_energy_and_motion": "Se 41%, Cu 27%, Te 21%"}, {"frequency_cm-1": 172, "symmetry": "A", "area_percent_of_strongest": null, "kinetic_energy_and_motion": "Se 59%, Cu 23%, Ga 16%; stretches Cu–Se"}, {"frequency_cm-1": 185, "symmetry": "A", "area_percent_of_strongest": null, "kinetic_energy_and_motion": "Se 62%, Cu 36%; stretches Cu–Se"}, {"frequency_cm-1": 186, "symmetry": "B", "area_percent_of_strongest": null, "kinetic_energy_and_motion": "Se 72%, Te 17%"}, {"frequency_cm-1": 189, "symmetry": "B", "area_percent_of_strongest": null, "kinetic_energy_and_motion": "Se 59%, Cu 37%; stretches Cu–Se"}, {"frequency_cm-1": 219, "symmetry": "B", "area_percent_of_strongest": null, "kinetic_energy_and_motion": "Ga 49%, Se 32%, Te 19%"}, {"frequency_cm-1": 238, "symmetry": "A", "area_percent_of_strongest": null, "kinetic_energy_and_motion": "Ga 58%, Se 42%; stretches Ga–Se"}], "other_lines_cm-1": [65, 81, 89, 89, 148, 150, 176, 222, 227, 229, 233], "optical_modes_by_where_symmetry_allows_them": {"Raman and infrared": "10A + 11B"}, "mean_electronic_permittivity": null}, "ground_state": {"method": "r²SCAN", "program": "dft", "energy_above_hull_meV_per_atom": 14, "magnetic_order": "none"}, "notes_on_the_results": {"notes": ["Of the 21 lines, 10 are described in full.", "In r²SCAN the least direct gap is only 0.57 eV, which is too small for us to rely on a response of third order.", "The program's own bound on the numerical error of the Raman tensors, in r²SCAN, stayed over a quarter of their largest entry on the meshes that were tried. That happens where the bands are light and the gap is narrow, and here the gap on the k-mesh is about 0.6 eV.", "The response to a field didn't converge with the k-points.", "The DFT code puts the error of ε∞ at 0.91. So the lines' areas, the permittivity and any longitudinal frequency are unsettled, and nothing that rests on them counts as a value.", "By the unsettled areas, the line of largest area, at 172 cm⁻¹ and of symmetry A, has an efficiency of 15607 × 10⁻⁹ per cm and steradian, and 45% of the area of all the transverse lines. Together, they have 34930 in the same unit.", "The Raman tensors hadn't settled with the k-points and the real-space grids. The DFT code bounds their error by 75% of the largest entry, and a strength goes as their square.", "With a least direct gap of only 0.57 eV in r²SCAN, the Raman strengths are rough, and in our test a gap of 1.2 eV gave ZnO the wrong strongest line. They grow fast as a gap narrows, so any error in the gap shows in them, and a laser of 2.33 eV that is near the real gap, or above it, gives other strengths, by resonance.", "Polar modes are given at their transverse frequencies, with only the Raman area that is scattered near those. Their longitudinal and oblique waves scatter at other frequencies, up to 253 cm⁻¹, and are left out of the lines, the total and the shares."]}, "run_times": {"this_property": ["r²SCAN DFPT Γ-point phonons, permittivity and Born charges with their ground state (8 atoms, 200 k-points, 1,280-point k-mesh for the field's response in a reduced basis): 22 min on 16 vCPUs (AMD EPYC).", "r²SCAN DFPT permittivity and Born charges with their ground state (8 atoms, 864 k-points, 3,640-point k-mesh for the field's response in a reduced basis): 19 min on 32 vCPUs (AMD EPYC).", "r²SCAN DFPT permittivity and Born charges with their ground state (8 atoms, 200 k-points, 1,280-point k-mesh for the field's response in a reduced basis): 9.9 min on 16 vCPUs (AMD EPYC).", "r²SCAN DFPT Γ-point phonons with their ground state (8 atoms, 200 k-points): 18 min on 16 vCPUs (Intel Xeon).", "r²SCAN DFPT Raman tensors and χ⁽²⁾ with their ground state (8 atoms, 4×4×4 k-mesh, 10×10×10 k-mesh for the field's response in a reduced basis): 59 min on 16 vCPUs (AMD EPYC).", "r²SCAN DFPT Raman tensors and χ⁽²⁾ with their ground state, 2 runs (8 atoms, 12×12×12 k-mesh for the field's response in a reduced basis): 73 min (6×6×6 k-mesh) and 94 min (8×8×8 k-mesh) on 32 vCPUs.", "r²SCAN single point (8 atoms, 200 k-points): 33 s on 4 vCPUs (Intel Xeon).", "Together these used 128 vCPU-hours."]}}